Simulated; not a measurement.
{"formula": "Fe2(SeO3)3", "space_group": "P6_3/m", "property": "relaxed structure and ground state", "method": {"name": "LDA", "program": "dft", "in_general": "The crystal is relaxed with density functional theory in a plane-wave PAW code, using LDA, the local density approximation, with spin. DFT starts from a learned potential's guess (PET-MAD or PET-OMat) where that lies near the starting structure, and from the starting structure too where the guess goes far. A few collinear magnetic orders are tried wherever a moment survives, and the relaxation keeps the starting symmetry unless such an order lowers it. All this is at 0 K, for perfectly ordered crystals, without zero-point energy, spin–orbit coupling, a Hubbard U or long-range dispersion forces.", "caveats": ["The ground state's runs didn't search the filling of the open d or f shell, so a state of lower energy, perhaps with a gap, may have been missed.", "Its PAW files were made for PBE, and in tests two programs' LDA formation energies typically differed by 0.01 eV per atom, and by 0.02 in oxides."]}, "notes": ["The Fe ions lie on a symmetry axis with their d level partly filled, and no run started from a Jahn–Teller distortion that alternates from ion to ion. So LDA could have missed a gap that needs such a distortion, or an order of the orbitals or charges."], "structure": {"cell": {"a": 7.546, "c": 6.968}, "sites": [["Fe", "4f", "1/3", "2/3", 0.0734], ["Se", "6h", 0.3127, 0.0458, 0.25], ["O", "6h", 0.1137, 0.5433, 0.25], ["O", "12i", 0.1966, 0.7743, 0.558]], "relaxed_in": "LDA", "starting_structure": "a measured one from the Crystallography Open Database", "before_relaxation": {"space_group": "P6_3/m", "cell": {"a": 7.872, "c": 7.326}, "sites": [["Fe", "4f", "1/3", "2/3", 0.0461], ["Se", "6h", 0.3037, 0.0338, 0.25], ["O", "6h", 0.1197, 0.5204, 0.25], ["O", "12i", 0.1794, 0.7627, 0.5707]]}}, "values": {"volume_Å3_per_atom": 12.27, "density_g_per_cm3": 4.76, "formation_energy_eV_per_atom": -1.113, "band_gap_eV": 0.0, "magnetic_order": "ferromagnetic", "net_spin_moment_μB_per_formula_unit": 2.0, "largest_atomic_spin_moment_μB": 0.84}, "measured": ["Measured at an unlisted temperature: a = 7.872 Å and c = 7.326 Å (Kovrugin et al., The Journal of Physical Chemistry C, 2016; COD 1542288). The relaxed volume is 12.6% smaller. In the measured cell, the relaxed fractional coordinates put every atom within 0.21 Å of its measured place."], "notes_on_the_results": {"notes": ["Relaxed Fe₂(SeO₃)₃: space group P6_3/m, 28 atoms in the primitive cell, 12.27 Å³ per atom, 4.76 g/cm³", "Neighbours: Fe has 6 O (3 at 1.84 and 3 at 1.89 Å) [FeO₆ octahedron, angles 82 to 97°]. Se has 3 O (2 at 1.68 and 1 at 1.81 Å) [SeO₃ trigonal pyramid]. O1 has 1 Se at 1.81 Å and 2 Fe at 1.89 Å. O2 has 1 Se at 1.68 Å and 1 Fe at 1.84 Å (Se–O–Fe 142°). The shortest Fe–Fe distance is 2.46 Å.", "Formation energy: −1.113 eV per atom, from hcp Fe (space group P6_3/mmc; LDA puts this form 160 meV per atom lower than bcc Fe), trigonal Se (space group P3_121) and O₂ molecules.", "Magnetism: ferromagnetic, with a net moment of 2.00 μB per formula unit (μ₀M = 0.136 T). The moments within atomic spheres, whose radii are about 0.4 of each atom's shortest bond and so grow with it, are Fe 0.84 μB.", "This is the lowest state found from 19 collinear starts. On one structure close to the final one, rougher runs with fewer k-points give the states these energies in meV per Fe, by the share of Fe–Fe pairs that are opposed: parallel, 0; half at 4.48 Å, +11.6; 1/3 at 4.48 Å, +12.0; all at 4.48 Å, +29. With each relaxed and with the full k-points, the best other state lies 11.2 meV per Fe higher.", "One state with high spins, which needn't be the lowest such, was run with the full k-points, and lies 16 meV per atom higher, with 13.18 Å³ per atom and moments of up to 3.50 μB within atomic spheres.", "Band gap (LDA): none, so it is a metal. The density of states at the Fermi level, averaged over about 0.1 eV, is 0.58 per eV per atom. Its spin polarisation is 100%, in favour of the minority spin. It is a half-metal: the majority spin has a gap of 1.22 eV, with the Fermi level 0.49 eV above the gap's lower edge."]}, "run_times": {"this_calculation": ["The learned potential PET-OMat, first guess at the structure, which DFT may not use (28 atoms): 10 s on 4 vCPUs (AMD EPYC).", "LDA single point, 14 runs: from 26 s (28 atoms, 4×4×4 k-mesh, light settings) to 5.3 min (56 atoms, 40 k-points, spin-polarised, light settings) on 4 vCPUs (Intel Xeon), summing to 20 min.", "LDA single point, 12 runs (spin-polarised): from 6 s (28 atoms, 4×4×4 k-mesh, light settings) to 1.7 min (56 atoms, 144 k-points) on 16 vCPUs, summing to 5.5 min.", "LDA relaxation, 6 runs: from 8 s (28 atoms, 4×4×4 k-mesh, 9 steps) to 3.0 min (56 atoms, 75 k-points, spin-polarised, 6 steps) on 16 vCPUs, summing to 5.2 min.", "LDA relaxation, 2 runs (28 atoms, spin-polarised): 5.7 min (150 k-points, 9 steps) and 7.3 min (120 k-points, 8 steps) on 4 vCPUs (Intel Xeon).", "LDA single point, 2 runs (28 atoms, 80 k-points, spin-polarised, light settings): 2.1 to 2.4 min each on 4 vCPUs (Intel Xeon).", "LDA single point, 3 runs (spin-polarised, light settings): from 2.0 min (28 atoms, 80 k-points) to 15 min (56 atoms, 48 k-points) on 16 vCPUs (Intel Xeon), summing to 19 min.", "LDA single point, with its SCF unconverged (56 atoms, 48 k-points, spin-polarised, light settings): 80 min on 4 vCPUs (Intel Xeon).", "LDA single point with band energies, 2 runs (28 atoms, 7×7×7 k-mesh, spin-polarised): 2.4 min (bands at 5 k-points) and 5.5 min (bands at 100 k-points) on 4 vCPUs (Intel Xeon).", "Together these used 16 vCPU-hours."]}}